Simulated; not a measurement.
{"step": "Ru(Me-amd)2(CO)2* → Ru(Me-amd)(CO)2* + Me-amd*", "covered_by": "C2H5*, 7 in the cell, or 4.3 a nm²", "abbreviations": {"Me-amd": "N,N'-dimethylacetamidinate, C4H9N2"}, "face": "RuAl(100)", "about": "Part of a network of reactions for the thermal atomic layer deposition of RuAl on itself. The slab was cut from the crystal at rev-vdW-DF2's lattice (a = 2.993 Å), and is 8.8 Å thick, with its lowest 57% of atoms held and Al outermost. In rev-vdW-DF2 it had the lowest surface energy of 8 endings of 5 low-index faces that aren't polar, each in its smallest cell, at chemical potentials midway between those of the film's equilibria with its two neighbouring solids. In rev-vdW-DF2's tests of this slab with Cl, CO and an adatom, a finer k-mesh than the energies' moved an energy of adsorption by up to 0.02 eV (0.9%), a wider cell (where the site was the same) by 0.02 eV (0.9%), and more held layers by 0.02 eV (1.2%), where the percentages are of those energies' mean size.", "method": "Plane-wave PAW DFT in our DFT code. rev-vdW-DF2 made the structures and vibrations, from starts that learned potentials proposed, and r²SCAN+rVV10, optB88-vdW and RPBE are single points on those structures. optB88-vdW is close kin to rev-vdW-DF2, so their agreement shows little. RPBE has no dispersion, so it binds large fragments too weakly, to the slab and to each other. A star marks what is adsorbed. Energies are electronic, with no zero-point energy unless they say so. PET-MAD ran with D3 dispersion. The slab is Al72Ru54, with its lowest 72 atoms held, in a cell of 1.61 nm² by 30 Å, with a dipole correction. Its k-mesh is 2×2 shifted for structures and 3×3 for energies, which are extrapolated from a Gaussian smearing of 0.2 eV. Each energy had a search for lower electronic states. rev-vdW-DF2's also tested for a magnet, and the other methods have spin only where it found one. In a bond or a structure the slab's atoms are marked (s) and the layer's (l), and z is from the slab's highest atom under the layer alone. Atoms count as bonded within 1.22 times the sum of their covalent radii plus 0.1 Å, and hollows of different stacking aren't told apart. Wavenumbers are with the slab held still, so by the reduced mass the stretch of a bond to one of its atoms is too low, by up to about half where that atom is much the lighter. The layer is held still too, so the stretch of a heavy atom's bond to one of its light atoms can be several times too low. The layer's copies are spectators, and whatever the equation names is added to them. Every structure has that same count, which stay whole on the slab but are arranged anew, and its energy is taken against the layer alone, as its own search arranged it, which needn't be the lowest way. What is added can squeeze the spectators into the rest of a small cell, which can cost more than on a wide face at this coverage. Only a metal atom that is added, bare or in a complex, may bond to spectators, and not if one of its ligands is their like. Any other bond to one counts as another species, and so as another step. Whether such a layer would form, or last at a process's temperature, isn't tested here. Each reactant and product is at its lowest found, in a cell of its own with the whole layer. But Ru(Me-amd)2(CO)2* was sought by landing the free molecule, so a lower form may lie behind a barrier. A path may pass through such a form, and the values still count from the given one.", "the_layer_alone_in_rev-vdW-DF2": {"copies_by_their_bonds": {"C to 1 Al": 7}}, "search": "The learned potential PET-MAD began 32 scans, tried tops in 64 further arrangements of the spectators, and refined the lowest. A further search put DFT's top on the clean face among the spectators. DFT tried only the lowest few paths, and a lower one may exist. Moves between sites, of the spectators too, are taken to be faster than the step.", "known_errors": ["Against 15 barriers of small molecules on Ru, Rh, Ir and NiAl, derived from measurements (three are those of functionals that match molecular beams, one of them RPBE), the mean absolute error was 0.41 eV (46% of the mean size) in rev-vdW-DF2, 0.50 (55%) in r²SCAN+rVV10, 0.35 (39%) in optB88-vdW and 0.16 (18%) in RPBE. On average rev-vdW-DF2 put the 7 from the gas 0.56 eV (77%) too low, the 5 splittings on the surface 0.29 eV (31%) too low and the 3 recombinations 0.28 eV (22%) too high. In rev-vdW-DF2, 29 differences between them of over 0.2 eV (0.87 on average) were 58% off, and 86% had the right sign. So rev-vdW-DF2 missed our pass mark (0.2 eV and 25%, with differences under 50% off and 85% right in sign). RPBE met it. Trends between faces are barely tested. No measured case had a halogen, a precursor or a large ligand, or was on Mo or a silicide.", "In all 26 whole reactions that were checked against tabulated enthalpies (of metal halides, carbonyls and RuO₄), all four methods put the way from the gaseous precursor to the film too far uphill, by a mean 1.6 to 1.9 eV a molecule (47% to 57% of the mean size). Their spread doesn't show this error, and how it's shared among the steps is unknown.", "That check is of clean faces. Among spectators only two values were checked, water's binding among O on Ru and CO's barrier to burning among O on Rh (with 0.44 of a layer, against the measured 0.5), and the mean absolute error was 0.18 eV (20% of the mean size) in rev-vdW-DF2, 0.33 (37%) in r²SCAN+rVV10, 0.18 (21%) in optB88-vdW and 0.27 (30%) in RPBE. These are too few for a pass.", "A lower arrangement may exist. A fragment that is no step's reactant has seldom had such a start.", "Of 161 random states and tops on covered faces, a search twice as long from another seed found one lower by over 0.1 eV for 29 (18%), by 1.12 eV at most, and only a higher one for 25. It found one for 1 of the 2 that had none.", "In 14 random cases with no spin in the narrower cells, VASP's r²SCAN+rVV10 gave the saddles' heights over their two ends within 0.008 eV of this program's on average (1.0% of their mean size), and 0.04 eV at worst."], "outcome": "On the lowest proposed path DFT couldn't converge this step's saddle, so the barrier is only an estimate, which may be too high or too low. The top is no stationary point: DFT relaxed it with its reacting coordinates held where PET-MAD's path was highest, and with springs on any other bond within the adsorbate that was about to part. ", "top_above_the_reactants_eV": {"clean": {"rev-vdW-DF2": 1.0, "r²SCAN+rVV10": 1.0, "optB88-vdW": 0.98, "RPBE": 0.79}}, "top_above_the_free_molecule_eV": {"clean": {"rev-vdW-DF2": -1.19, "r²SCAN+rVV10": -1.24, "optB88-vdW": -1.45, "RPBE": 0.72}}, "in_rev-vdW-DF2": {"apart": {"Ru(Me-amd)2(CO)2*": "O to 1 Al"}, "at_the_top": {"bonds_to_the_slab_Å": {"N27–Al(s)": [2.04], "O33–Al(s)": [2.09], "C34–Al(s)": [2.0], "O35–Al(s)": [1.98]}, "own_bonds_Å": {"Ru1–N6": 2.03, "C2–N6": 1.45, "N6–C7": 1.35, "C7–C8": 1.5, "Ru1–N12": 2.32, "C7–N12": 1.32, "N12–C13": 1.44, "C17–N21": 1.46, "Ru1–C22": 2.4, "N21–C22": 1.33, "C22–C23": 1.51, "Ru1–N27": 2.4, "C22–N27": 1.4, "N27–C28": 1.47, "Ru1–C32": 1.78, "C32–O33": 1.2, "Ru1–C34": 1.99, "C34–O35": 1.28}, "bader_charge_e": -1.79, "bader_charges_e": {"Ru1": 1.01, "C2": 0.36, "N6": -1.1, "C7": 1.03, "C8": 0.01, "N12": -1.14, "C13": 0.37, "C17": 0.31, "N21": -1.1, "C22": 0.85, "C23": 0.01, "N27": -1.26, "C28": 0.3, "C32": 0.77, "O33": -1.29, "C34": 0.06, "O35": -1.28}, "work_function_eV": {"the_layer_alone": 4.21, "with_it": 3.51}, "to_the_nearest_spectators_Å": ["H18–H(l) 1.84", "H19–H(l) 2.08", "H30–H(l) 2.14"], "structure_Å": "Ru1 0.00 0.00 2.98; C2 1.10 -2.51 4.65; H3 0.65 -3.12 5.46; H4 2.18 -2.42 4.85; H5 0.99 -3.06 3.71; N6 0.45 -1.23 4.54; C7 0.43 -0.32 5.54; C8 0.96 -0.65 6.90; H9 2.06 -0.69 6.88; H10 0.61 -1.65 7.22; H11 0.66 0.08 7.65; N12 -0.08 0.83 5.15; C13 0.10 2.07 5.87; H14 0.31 1.93 6.94; H15 -0.80 2.70 5.78; H16 0.94 2.65 5.44; C17 -3.29 -1.13 3.47; H18 -3.32 -2.19 3.18; H19 -4.32 -0.75 3.42; H20 -2.95 -1.06 4.51; N21 -2.43 -0.40 2.55; C22 -2.22 0.88 2.84; C23 -2.83 1.49 4.07; H24 -2.45 0.97 4.96; H25 -3.93 1.37 4.05; H26 -2.62 2.56 4.18; N27 -1.44 1.60 1.94; C28 -1.00 2.91 2.42; H29 -0.70 2.89 3.48; H30 -1.76 3.68 2.26; H31 -0.09 3.20 1.86; C32 1.45 0.93 2.52; O33 2.21 1.61 1.88; C34 0.72 -1.12 1.49; O35 1.59 -2.04 1.66; Al(s) -1.73 1.69 -0.08; Al(s) 2.40 1.76 -0.20; Al(s) 0.30 -0.38 -0.32; Al(s) 2.34 -2.45 -0.13; H(l) -3.07 -3.56 1.97; H(l) -5.96 -0.07 2.34; H(l) -0.59 5.47 2.13"}}, "notes": ["Ru(Me-amd)2(CO)2* is bound differently on the clean face (Ru to 1 Al; N to 1 Al; O to 1 Al (×2); C to 1 Al), so the two faces' values are of unlike states.", "On the clean face, the saddle's mode hardly changes the reacting Ru–N distance, so it's mainly another motion, such as a turn, a slide or an approach to the slab.", "The two faces' tops are bound in unlike ways, so their difference includes a change of path.", "In RPBE the reactant lies above the free molecule at this structure, so barriers and rates from that state mean little there."], "run_times": ["a search for a fragment's layers with the learned potential PET-MAD (252 atoms): 12,454 s on 16 vCPUs (Intel Xeon).", "anneals by molecular dynamics, and relaxations with a learned potential, and not DFT (175 atoms): 81 s on one shared H100.", "relaxations with a learned potential, and not DFT (175 atoms): 2 s on one shared H100.", "rev-vdW-DF2 relaxation of a slab in our DFT code, 4 runs (175 atoms): 168 to 831 s each on 16 vCPUs (AMD EPYC, Intel Xeon).", "rev-vdW-DF2 single point on a slab in our DFT code, with a search for lower electronic states, 3 runs (175 atoms): 78 to 1,079 s each on 16 vCPUs (AMD EPYC, Intel Xeon).", "a search for a fragment's poses with the learned potential PET-MAD (161 atoms): 1,604 s on 16 vCPUs (AMD EPYC).", "a search for a step's saddles with the learned potential PET-MAD, 3 runs (161 to 210 atoms): 3,849 to 12,490 s each on 16 vCPUs (AMD EPYC, Intel Xeon).", "a search for a fragment's poses among spectators with the learned potential PET-MAD (210 atoms): 2,932 s on 16 vCPUs (Intel Xeon).", "rev-vdW-DF2 search for a saddle and its ends in our DFT code, with the learned potential PET-MAD choosing the steps (210 atoms): 15,254 s on 16 vCPUs (Intel Xeon).", "r²SCAN+rVV10 single point on a slab in our DFT code, with a search for lower electronic states (175 atoms): 404 s on 16 vCPUs (Intel Xeon).", "optB88-vdW single point on a slab in our DFT code, with a search for lower electronic states (175 atoms): 159 s on 16 vCPUs (AMD EPYC).", "RPBE single point on a slab in our DFT code, with a search for lower electronic states (175 atoms): 93 s on 16 vCPUs (AMD EPYC).", "rev-vdW-DF2 single point on a slab in our DFT code, with a search for lower electronic states (210 atoms): 186 s on 32 vCPUs (AMD EPYC).", "r²SCAN+rVV10 single point on a slab in our DFT code, with a search for lower electronic states (210 atoms): 160 s on 32 vCPUs (AMD EPYC).", "optB88-vdW single point on a slab in our DFT code, with a search for lower electronic states (210 atoms): 59 s on 32 vCPUs (AMD EPYC).", "RPBE single point on a slab in our DFT code, with a search for lower electronic states (210 atoms): 51 s on 32 vCPUs (AMD EPYC).", "rev-vdW-DF2 force constants of an adsorbate by finite differences in our DFT code, 6 runs (210 atoms): 1,102 to 2,636 s each on 16 vCPUs (AMD EPYC, Intel Xeon)."]}